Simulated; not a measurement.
{"formula": "CaNb3O6", "space_group": "Immm", "property": "a calculation that gave no result", "of": {"calculation": "spin-polarised G₀W₀", "settings": {"start": "HSE06"}}, "method": {"name": "spin-polarised G₀W₀, for the crystal as relaxed in r²SCAN", "program": "VASP 6.6.1"}, "notes": ["The remaining notes are on the crystal's structure and ground state.", "r²SCAN can choose the wrong magnetic order, or give one to a crystal that really has none."], "caution": "The crystal's structure or ground state is in some doubt; see the notes after the results.", "structure": {"cell": {"a": 6.707, "b": 7.074, "c": 10.277}, "sites": [["Ca", "4e", 0.2474, 0, 0], ["Nb", "4f", 0.3071, 0.5, 0], ["Nb", "8l", 0, 0.2242, 0.2766], ["O", "4i", 0, 0, 0.158], ["O", "4j", 0.5, 0, 0.1594], ["O", "16o", 0.2288, 0.3025, 0.1342]], "relaxed_in": "r²SCAN", "starting_structure": "a calculated one from the Open Quantum Materials Database"}, "ground_state": {"method": "r²SCAN", "program": "our DFT code", "energy_above_hull_meV_per_atom": 12, "magnetic_order": "antiferromagnetic"}, "notes_on_the_results": {"notes": ["In so large a cell the basis's effect is found with parallel spins, and with those r²SCAN+U left no gap.", "The remaining notes are on the crystal's structure and ground state.", "In r²SCAN, a gap as narrow as this crystal's is often half the real one, or less."]}, "run_times": {"this_calculation": ["VASP, ground state for G₀W₀, unfinished (20 atoms, 1 k-point): 84 s on 16 vCPUs (Intel Xeon)."]}}